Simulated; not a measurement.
{"formula": "Ca3Si2O6(OH)2·2H2O", "space_group": "Cc", "property": "Bader charges", "method": {"name": "r²SCAN, with Bader's analysis of the density", "program": "our DFT code", "known_error": "In our tests on over 100 crystals, our DFT code's and VASP's mean charges of an element differed by 0.01 e in the median, and by about 0.3 e at most, in perchlorates, where our DFT code's match a calculation with all the electrons."}, "notes": ["Sites are numbered by element in the order of the structure's list, and are given only where an element's atoms differ by 0.05 e or more.", "A Bader charge is not an oxidation state: in a salt it's usually smaller, and in an alloy it also counts how the atoms share the space.", "Our own script averages the atoms' charges, and gives any maximum of the density on a bond between two like atoms of a non-metal or metalloid to those atoms.", "The remaining notes are on the crystal's structure and ground state.", "The gap in r²SCAN is typically 20 to 30% too narrow, by our tests."], "values": {"mean_charges_e": {"Ca": 1.65, "H": 0.63, "Si": 3.3, "O": -1.53}, "charges_of_unlike_sites_e": {"O1": -1.63, "O2": -1.62, "O3": -1.62, "O4": -1.63, "O5": -1.53, "O6": -1.32, "O7": -1.57, "O8": -1.52, "O9": -1.31, "O10": -1.58}, "mean_basin_volumes_Å3": {"Ca": 12.0, "H": 1.5, "Si": 2.8, "O": 16.3}}, "structure": {"cell": {"a": 16.212, "b": 5.627, "c": 11.612, "beta": 126.37}, "sites": [["Ca", "4a", 0, 0.2004, 0], ["Ca", "4a", 0.1187, 0.2195, 0.8212], ["Ca", "4a", 0.1836, 0.2878, 0.5786], ["H", "4a", 0.2979, 0.3002, 0.1577], ["H", "4a", 0.3233, 0.1554, 0.5223], ["H", "4a", 0.3267, 0.3665, 0.054], ["H", "4a", 0.3496, 0.0225, 0.7887], ["H", "4a", 0.4063, 0.262, 0.9522], ["H", "4a", 0.4375, 0.112, 0.0852], ["Si", "4a", 0.2222, 0.2314, 0.2888], ["Si", "4a", 0.4738, 0.1974, 0.7893], ["O", "4a", 0.0345, 0.0597, 0.3691], ["O", "4a", 0.0439, 0.4772, 0.8938], ["O", "4a", 0.1499, 0.0151, 0.1834], ["O", "4a", 0.1623, 0.4801, 0.2268], ["O", "4a", 0.2459, 0.1555, 0.4454], ["O", "4a", 0.2678, 0.3591, 0.0575], ["O", "4a", 0.3308, 0.2315, 0.3107], ["O", "4a", 0.3644, 0.1945, 0.7764], ["O", "4a", 0.4368, 0.2813, 0.0546], ["O", "4a", 0.4414, 0.159, 0.6293]], "relaxed_in": "r²SCAN", "starting_structure": "a calculated one from the Materials Project"}, "ground_state": {"method": "r²SCAN", "program": "our DFT code", "energy_above_hull_meV_per_atom": 0, "magnetic_order": "none"}, "run_times": {"this_property": ["Our DFT code, r²SCAN single point with Bader charges (42 atoms, 108 k-points): 35 s on 16 vCPUs (AMD EPYC)."]}}